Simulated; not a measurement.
{"formula": "Co2FeSe4", "space_group": "Cm", "property": "relaxed structure and formation energy", "method": {"name": "r²SCAN", "program": "dft", "known_error": "On magnetic metals in our tests, it missed measured formation enthalpies by 0.08 eV per atom and volumes by 2% on average. Its competing phases and elements may have used any of our builds. Put on one zero, their energies agreed within 0.13 meV per atom in nine of ten, but about one magnetic run in fifty ended in another state."}, "notes": ["A learned potential took the relaxation's first steps, and DFT finished it. No distortion of lower symmetry was looked for, except any that an order of spins or orbitals brings, so the crystal may be unstable against one.", "The hull is built from a list of measured and predicted phases of these elements, in the same method. Most of those were relaxed by a learned potential and then loosely by DFT, which in a few left the potential's cell as it was.", "In our tests the cohesive energies of 22 transition metals missed by 0.4 eV per atom on average, and a compound carries its elements' errors in proportion.", "The states at the Fermi level are averaged over about 0.1 eV.", "A label such as Co1 counts that element's sites, in the structure's order.", "Without a U, r²SCAN can turn an insulating sulfide or selenide with moments into a metal, as r²SCAN did GaV₄S₈ in our tests, though most such metals had no gap in HSE06 either.", "r²SCAN can give a metal moments that are too large, or that the real one lacks, and can choose the wrong order."], "structure": {"cell": {"a": 12.481, "b": 3.649, "c": 6.19, "beta": 120.09}, "sites": [["Co", "2a", 0, 0, 0], ["Co", "2a", 0.2754, 0, 0.2854], ["Fe", "2a", 0.5104, 0, 0.5561], ["Se", "2a", 0.1367, 0, 0.8392], ["Se", "2a", 0.3765, 0, 0.7452], ["Se", "2a", 0.6213, 0, 0.2934], ["Se", "2a", 0.8922, 0, 0.2405]], "relaxed_in": "r²SCAN", "before_relaxation": {"source": "a calculated one from the Alexandria database", "space_group": "Cm", "cell": {"a": 12.046, "b": 3.517, "c": 6.069, "beta": 117.51}, "sites": [["Co", "2a", 0, 0, 0], ["Co", "2a", 0.2675, 0, 0.3052], ["Fe", "2a", 0.5224, 0, 0.6029], ["Se", "2a", 0.1524, 0, 0.859], ["Se", "2a", 0.3745, 0, 0.7543], ["Se", "2a", 0.6282, 0, 0.3202], ["Se", "2a", 0.8998, 0, 0.2788]]}}, "values": {"formation_energy_eV_per_atom": -0.275, "energy_above_hull_meV_per_atom": 93, "cohesive_energy_eV_per_atom": 3.74, "band_gap_eV": 0.0, "states_at_fermi_level_per_eV_per_atom": 0.35, "unenhanced_sommerfeld_coefficient_mJ_per_K2_per_mol_of_atoms": 0.84, "density_g_per_cm3": 6.67, "volume_Å3_per_atom": 17.42, "magnetic_order": "antiferromagnetic", "kind_of_order_is_decided_in_this_method": true, "net_moment_μB_per_formula_unit": 0.0, "dimensions_of_bonding": 3, "is_polar": true, "nearest_neighbours_Å": {"Co–Se": 2.37, "Fe–Se": 2.47}, "neighbours": {"Co1": "6 Se at 2.37 to 2.48 Å [CoSe₆ octahedron, angles 83 to 99°]", "Co2": "6 Se at 2.41 to 2.67 Å and 1 Fe at 2.55 Å [CoSe₆ octahedron, uneven bonds, angles 85 to 98°]", "Fe": "6 Se at 2.47 to 2.61 Å and 1 Co at 2.55 Å [FeSe₆ octahedron, angles 79 to 95°]", "Se1": "2 Co at 2.37 and 2.41 Å and 2 Fe at 2.47 Å", "Se2": "3 Co (2 at 2.40 and 1 at 2.47 Å) and 1 Fe at 2.48 Å", "Se3": "4 Co (2 at 2.48 and 2 at 2.67 Å) and 1 Fe at 2.61 Å", "Se4": "3 Co (2 at 2.44 and 1 at 2.46 Å) and 2 Fe at 2.54 Å"}, "shortest_distances_of_other_pairs_Å": {"Co–Co": 2.97, "Fe–Fe": 3.65}, "lowest_mixture_of_other_formulas": [{"formula": "Co3Se4", "space_group": "Fd-3m", "share_of_atoms": 0.625, "formation_energy_eV_per_atom": -0.339, "structure_is_from": "the Materials Project"}, {"formula": "Fe4Se5", "space_group": "P4/n", "share_of_atoms": 0.321, "formation_energy_eV_per_atom": -0.429, "structure_is_from": "our own calculations"}, {"formula": "CoSe2", "space_group": "Pnnm", "share_of_atoms": 0.054, "formation_energy_eV_per_atom": -0.335, "structure_is_from": "the Materials Project"}], "energy_above_that_mixture_meV_per_atom": 93}, "notes_on_the_results": {"notes": ["Through its 6 Se, Co1 shares a face with 1 Co, edges with 2 Co and 4 Fe, and corners with 6 Co (Co–Se–Co 123 to 132°). Through its 6 Se, Co2 shares faces with 1 Co and 1 Fe, edges with 2 Co, and corners with 6 Co (Co–Se–Co 123 to 132°) and 6 Fe. Through its 6 Se, Fe shares a face with 1 Co, edges with 4 Co and 2 Fe, and corners with 6 Co.", "The formation energy is relative to ferromagnetic fcc Co (lower in r²SCAN than its usual form), ferromagnetic bcc Fe and trigonal Se.", "Another structure of this formula, one from the Materials Project in space group C2/m, lies 28 meV per atom below the crystal. That structure has a formation energy of −0.303 eV per atom and 17.3 Å³ per atom, and is listed with 7 atoms in its primitive cell. On its own mesh of k-points, that structure's gap is zero in r²SCAN (a full calculation may find another magnetic order, and a gap that differs by about 1 eV).", "In its magnetic order, a distortion strains the crystal by up to 1.5% and shifts atoms by up to 0.05 Å, which is averaged out in the structure that is given. Before that averaging, Co2 has 6 Se at 2.42 to 2.77 Å."]}, "run_times": {"relaxation_and_ground_state": ["The learned potential PET-OMat, first guess at the structure, which DFT may not use (7 atoms): 11 s on 4 vCPUs (Intel Xeon).", "r²SCAN single point, 19 runs (7 atoms): from 12 s (288 k-points, light settings) to 1.9 min (240 k-points, spin-polarised, light settings) on 4 vCPUs, summing to 13 min.", "r²SCAN single point, 32 runs (spin-polarised): from 15 s (14 atoms, 144 k-points, light settings) to 1.8 min (14 atoms, 384 k-points) on 16 vCPUs, summing to 22 min.", "r²SCAN relaxation, 8 runs (spin-polarised): from 42 s (7 atoms, 324 k-points, 7 steps) to 2.3 min (14 atoms, 180 k-points, 10 steps) on 16 vCPUs, summing to 11 min.", "r²SCAN single point with band energies (14 atoms, 384 k-points, bands at 474 k-points, spin-polarised): 4.7 min on 16 vCPUs (Intel Xeon).", "Together these used 11 vCPU-hours."]}}